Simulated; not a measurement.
{"formula": "WNi4Ru", "space_group": "Cmmm", "property": "plasma frequency and Fermi velocity", "method": {"name": "r²SCAN", "program": "The DFT code and BoltzTraP2 26.3.1", "known_error": "In our tests on 28 metals, its plasma frequencies missed the measured ones by 13% in the median and were mostly too high, most of all in the magnets Fe and FeSn, at 1.7 and 2.6 times the measured."}, "notes": ["BoltzTraP2 interpolated the bands from 1156 irreducible k-points. The sums over the Fermi surface are at 300 K, without spin–orbit coupling. The plasma frequency is Drude's, unscreened. All electrons are taken to have one mean free path λ, which isn't calculated. Correlations that make electrons heavier are left out."], "values": {"plasma_frequency_eV": 4.45, "rms_fermi_velocity_1e5_m_per_s": 3.12, "resistivity_times_mean_free_path_1e-16_ohm_m2": 8.57, "lowest_plasma_frequency_eV": 4.01, "highest_plasma_frequency_eV": 4.85, "resistivity_times_mean_free_path_along_best_axis_1e-16_ohm_m2": 7.17, "resistivity_times_mean_free_path_along_worst_axis_1e-16_ohm_m2": 10.0}, "structure": {"cell": {"a": 3.67, "b": 10.516, "c": 3.675}, "sites": [["W", "2a", 0, 0, 0], ["Ni", "4i", 0, 0.3308, 0], ["Ni", "4j", 0, 0.1711, 0.5], ["Ru", "2c", 0.5, 0, 0.5]], "relaxed_in": "r²SCAN", "starting_structure": "a calculated one from the Alexandria database"}, "ground_state": {"method": "r²SCAN", "program": "dft", "energy_above_hull_meV_per_atom": 63, "magnetic_order": "none"}, "notes_on_the_results": {"notes": ["The plasma frequency is 4.85 eV along a, 4.45 along b and 4.01 along c, with a root mean square of 4.45. On their own k-mesh, these sums have 0.92 states per eV and atom at the Fermi level.", "The resistivity times λ is 7.17 × 10⁻¹⁶ Ω m² along a, 9.02 along b and 10.0 along c, with a harmonic mean of 8.57."]}, "run_times": {"this_property": ["r²SCAN single point with band energies, 3 runs (6 atoms, 648 k-points): from 22 s (bands at 170 k-points) to 26 s (bands at 320 k-points) on 4 vCPUs (AMD EPYC), summing to 73 s.", "r²SCAN single point with band energies, 2 runs (6 atoms, 648 k-points): 12 s (bands at 478 k-points) and 13 s (bands at 1,156 k-points) on 16 vCPUs (AMD EPYC).", "BoltzTraP2, band interpolation and Boltzmann transport, 3 runs (6 atoms, 7 bands): from 5 s (170 irreducible k-points) to 14 s (1,156 irreducible k-points) on 4 vCPUs (AMD EPYC), summing to 25 s.", "Together these used 13 vCPU-minutes."]}}